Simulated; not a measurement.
{"formula": "RbCrP2Se3S4", "space_group": "C2", "property": "relaxed structure and formation energy", "method": {"name": "r²SCAN+rVV10", "program": "dft"}, "notes": ["The hull is built from a list of measured and predicted phases of these elements, in the same method. Most of those were relaxed by a learned potential and then loosely by DFT, which in a few left the potential's cell as it was.", "In our tests the cohesive energies of 22 transition metals missed by 0.4 eV per atom on average, and a compound carries its elements' errors in proportion.", "A label such as Se1 counts that element's sites, in the structure's order.", "The formation energy is relative to bcc Rb, antiferromagnetic bcc Cr, black P (measured enthalpies usually start from red P or else from white P, which lies higher), trigonal Se and orthorhombic S₈.", "Our list of phases has no other structure of this formula, so none was compared.", "Its gap is called direct or indirect in the zone of the magnetic cell, which is twice as large as the crystal's primitive cell and folds its bands.", "Without a U, the gap in r²SCAN+rVV10 of a compound with moments on an open d shell can be several times too narrow.", "r²SCAN+rVV10 can choose the wrong magnetic order, or give one to a crystal that really has none."], "structure": {"cell": {"a": 8.873, "b": 9.691, "c": 6.604, "beta": 96.11}, "sites": [["Rb", "2a", 0, 0, 0], ["Cr", "2b", 0, 0.623, 0.5], ["P", "4c", 0.204, 0.28, 0.5799], ["Se", "2b", 0, 0.1373, 0.5], ["Se", "4c", 0.1575, 0.6497, 0.2031], ["S", "4c", 0.1448, 0.4553, 0.7152], ["S", "4c", 0.1738, 0.7945, 0.6609]], "relaxed_in": "r²SCAN+rVV10", "before_relaxation": {"source": "a calculated one from the Open Quantum Materials Database", "space_group": "C2", "cell": {"a": 8.961, "b": 9.82, "c": 6.915, "beta": 97.03}, "sites": [["Rb", "2a", 0, 0, 0], ["Cr", "2b", 0, 0.5988, 0.5], ["P", "4c", 0.2069, 0.2583, 0.5761], ["Se", "2b", 0, 0.1175, 0.5], ["Se", "4c", 0.1517, 0.6281, 0.2147], ["S", "4c", 0.1506, 0.4343, 0.7026], ["S", "4c", 0.1714, 0.7684, 0.6544]]}}, "values": {"formation_energy_eV_per_atom": -0.642, "energy_above_hull_meV_per_atom": 2, "cohesive_energy_eV_per_atom": 3.56, "band_gap_eV": 1.98, "gap_is_direct": false, "least_direct_gap_eV": 2.04, "density_g_per_cm3": 3.32, "volume_Å3_per_atom": 25.67, "magnetic_order": "antiferromagnetic", "kind_of_order_is_decided_in_this_method": true, "net_moment_μB_per_formula_unit": 0.0, "dimensions_of_bonding": 3, "is_polar": true, "nearest_neighbours_Å": {"P–S": 2.01, "P–Se": 2.19, "Cr–S": 2.43, "Rb–S": 3.48}, "neighbours": {"Rb": "4 S (2 at 3.48 and 2 at 3.52 Å) and 6 Se (2 at 3.56, 2 at 3.74 and 2 at 3.86 Å)", "Cr": "4 S at 2.43 Å and 2 Se at 2.54 Å [CrS₄Se₂ octahedron, angles 84 to 103°]", "P": "2 S at 2.01 and 2.02 Å and 2 Se at 2.19 and 2.29 Å", "Se1": "2 P at 2.29 Å (106° apart) and 2 Rb at 3.56 Å", "Se2": "1 P at 2.19 Å, 1 Cr at 2.54 Å (P–Se–Cr 83°) and 2 Rb at 3.74 and 3.86 Å", "S1 and S2": "1 P at 2.01 to 2.02 Å, 1 Cr at 2.43 Å (P–S–Cr 89 to 117°) and 1 Rb at 3.48 to 3.52 Å"}, "shortest_distances_of_other_pairs_Å": {"Rb–P": 4.19}, "lowest_mixture_of_other_formulas": [{"formula": "RbCrP2S7", "space_group": "C2", "share_of_atoms": 0.571, "formation_energy_eV_per_atom": -0.731, "structure_is_from": "OQMD"}, {"formula": "RbCrP2Se7", "space_group": "C2", "share_of_atoms": 0.429, "formation_energy_eV_per_atom": -0.526, "structure_is_from": "OQMD"}], "energy_above_that_mixture_meV_per_atom": 2}, "notes_on_the_results": {"notes": ["DFT reaches this structure both by itself and after a learned potential has taken the relaxation's first steps. No distortion of lower symmetry was looked for, except any that an order of spins or orbitals brings, so the crystal may be unstable against one.", "Through its 2 Se and 4 S, Cr shares edges with 2 P, and corners with 2 P. Through its 2 Se and 2 S, P shares an edge with 1 Cr, and corners with 1 Cr and 1 P (P–Se–P 106°). That count leaves out Rb."], "on_the_method": {"known_error": "On compounds with a large volume per atom in our tests, it missed measured formation enthalpies by 0.06 eV per atom and volumes by 1.7% on average. Its competing phases and elements may have used any of our builds. Put on one zero, their energies agreed within 0.13 meV per atom in nine of ten, but about one magnetic run in fifty ended in another state."}}, "run_times": {"relaxation_and_ground_state": ["The learned potential PET-OMat, first guess at the structure, which DFT may not use (11 atoms): 9 s on 4 vCPUs (Intel Xeon).", "r²SCAN+rVV10 single point, 10 runs: from 13 s (11 atoms, 24 k-points, light settings) to 40 s (22 atoms, 12 k-points, spin-polarised, light settings) on 4 vCPUs (Intel Xeon), summing to 4.4 min.", "r²SCAN+rVV10 single point, 4 runs (spin-polarised): from 6 s (22 atoms, 12 k-points, light settings) to 19 s (22 atoms, 75 k-points) on 16 vCPUs (AMD EPYC), summing to 44 s.", "r²SCAN+rVV10 relaxation, 2 runs (11 atoms, spin-polarised): 11 s (24 k-points, 6 steps) and 21 s (36 k-points, 7 steps) on 16 vCPUs.", "r²SCAN+rVV10 single point with band energies, 2 runs (22 atoms, 75 k-points, spin-polarised): 38 s (bands at 40 k-points) and 75 s (bands at 69 k-points) on 16 vCPUs.", "Together these used 69 vCPU-minutes."]}}